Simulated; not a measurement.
{"property": "adsorption energy", "adsorbate": "AsH3", "adsorbate_name": "arsine", "adsorbate_formula": "H3As", "surface": "bare monoclinic ZrO₂(-111)", "series": ["Adsorption of the hydrides of Ge, As, Se and Br on bare monoclinic ZrO₂(-111), changing the element", "Adsorption of the hydrides of group 15 on bare monoclinic ZrO₂(-111), changing the element", "Adsorption of the compounds MH3 on bare monoclinic ZrO₂(-111), changing the central atom M", "Adsorption of AsH3 on bare oxides, changing the oxide", "Adsorption of AsH3 on monoclinic ZrO₂(-111), changing how the surface is ended"], "definition": "The energy of the slab with one adsorbate, less those of the relaxed clean slab and the free adsorbate, so that a negative one means binding. It has no zero-point, thermal or spin–orbit term.", "method": "Plane-wave PAW DFT, with a dipole correction and Gaussian smearing of 0.01 eV, extrapolated to none. r²SCAN+rVV10 relaxed the slabs at a cutoff of 570 eV with the Γ point. rev-vdW-DF2, RPBE-D3, HSE06-D3 and ωB97M-V are self-consistent single points on those structures, at 510 eV (570 for ωB97M-V). D3 is the dftd3 library's, with zero damping for RPBE and Becke–Johnson damping for HSE06. The free adsorbate is in a box, at Γ. The DFT code's cutoffs are the middle of a smooth edge, and its single points have its search for lower electronic states. The slab's runs have no spin, and that with the adsorbate was tested for a magnetic state.", "slab": "The slab was cut from the bulk crystal, with 3 trilayers, of which the lowest is held. Its back is bare and relaxed. Its cell has 72 O and 36 Zr, and one adsorbate on one side, which is 0.75 per nm².", "search": "The learned potential PET-MAD with D3 proposed poses from 80 starts and 48 further moves. DFT took a few steps in 10 trials, and went on to relax 4. The search was for the whole molecule, and didn't look for its reactions, whose products may lie much lower. Starts were put in contact, so a barrier may lie between the gas and a structure here.", "known_errors": "Against 25 measured energies of small molecules on bare MgO, TiO₂ and ZnO, r²SCAN+rVV10 passed our check. It missed them by 0.12 eV on average (20% of their mean), always binding too strongly, and changes between like cases by 0.08 eV (23%). The other methods' errors in the energies were 9% in rev-vdW-DF2, 17% in RPBE-D3, 24% in HSE06-D3 and 19% in ωB97M-V. None of those adsorbates had As, so this case counts as unchecked. In 76 adsorptions of molecules on silicon and, less often, its oxide and nitride, mostly weak ones, the mean differences from our values corrected to CCSD(T) were 8% (0.05 eV) for r²SCAN+rVV10, 10% for rev-vdW-DF2, 12% for ωB97M-V, 15% for RPBE-D3 and 17% for HSE06-D3. In 70 random cases, two searches that were at least as thorough as this one differed by over 0.05 eV in five (by up to 1.2 eV, or about 50%), and in a sixth only one of them found a minimum with the molecule whole. So a lower structure is missed in a few per cent or more. In 25 cases, 1.3 to 2 times the area moved the energy by 0.02 eV on average (1%), and 0.19 at most. In 27 cases on nine crystalline faces, a slab half as thick again moved it by 0.01 eV on average (1%) and 0.08 at most, but on rutile TiO₂(110) the thickness moved it by up to 0.3 eV (12%).", "adsorption_energy_eV": {"r²SCAN+rVV10": -0.59, "rev-vdW-DF2": -0.5, "RPBE-D3": -0.52, "HSE06-D3": -0.73, "ωB97M-V": -0.63}, "agreement": "The 5 functionals agree on the sign. They span 0.23 eV, or 39% of r²SCAN+rVV10's value.", "log10_of_the_desorption_rate_per_s": {"about": "Only an estimate, which takes the binding energy for the barrier. Its prefactor of 1e15 per second is assumed, and could be off by two or three powers of ten. Each 0.1 eV of error in the energy is about another, and r²SCAN+rVV10 mostly binds too strongly, so the true rate is probably higher, and may lie outside the range. A reaction may come first.", "150 °C": {"r²SCAN+rVV10": 8, "range_over_the_functionals": [6, 9]}, "300 °C": {"r²SCAN+rVV10": 10, "range_over_the_functionals": [9, 11]}}, "in_r²SCAN+rVV10": {"geometry": {"about": "A bond here is a distance within 0.4 Å of the sum of two covalent radii, or 0.3 Å with H.", "binding": "Its As is bonded to 1 Zr of the surface.", "bonds_to_the_surface": {"adsorbate As (which had bonds to 3 H) to surface Zr (which had bonds to 6 O)": {"ang": [3.02], "bond_index_ICOBI": [0.28]}}, "height_of_its_lowest_As_over_the_outermost_O_ang": 1.78, "its_most_changed_bonds_free_and_adsorbed_ang": {"As–H": [[1.516, 1.503], [1.516, 1.507], [1.516, 1.511]]}, "angles_free_and_adsorbed_deg": {"at its bonded As": [[91.4, 91.4, 91.5], [95.1, 95.4, 95.8]]}, "largest_move_in_the_slab_but_for_H_ang": {"O": 0.11}, "shortest_distance_to_its_periodic_images_ang": 10.22}, "parts_of_the_energy_eV": {"straining_the_slab": 0.06, "straining_the_adsorbate": 0.03, "joining_the_two_in_those_shapes": -0.68}, "rVV10's_term_within_the_whole_eV": -0.19, "bader_charges_e": {"net_on_the_adsorbate's_atoms": 0.07, "at_its_closest_bonds_before_and_after": {"adsorbate As (which had bonds to 3 H)": [0.75, 0.75], "surface Zr (which had bonds to 6 O)": [2.65, 2.63]}}, "dipole_of_the_free_adsorbate_debye": 0.24, "shift_of_the_vacuum_level_on_adsorption_eV": -0.36, "vibrations": {"about": "Harmonic and unscaled. The slab is fixed but for atoms bonded to the adsorbate (unless 6.5 or more times as heavy as their partner), so some modes are partly the slab's. The zero-point change is with all of it fixed. The adsorbed list has only modes with over 12% of their kinetic energy on the adsorbate. Modes against the surface are rough, and those under 100 cm⁻¹ aren't listed.", "free_per_cm": [2204, 2204, 2187, 1021, 1020, 929], "adsorbed_per_cm": [2260, 2237, 2215, 1010, 1004, 912, 287, 279, 253], "change_of_zero_point_energy_on_adsorption_eV": 0.05}, "structure": {"about": "In Å, from the slab's nearest atom, with z along the outward normal.", "cell_ang": [[11.97, 0.0, 0.0], [-4.981, 11.115, 0.0], [0.0, 0.0, 26.0]], "adsorbate": ["As 0.84 0.34 2.88", "H 0.51 -0.58 4.03", "H 2.33 0.31 3.12", "H 0.60 1.62 3.64"], "nearest_atoms_of_the_slab": ["Zr 0.00 0.00 0.00", "O 2.03 0.57 -0.14", "O -0.62 2.11 0.57", "O 2.12 3.02 1.10", "O 1.27 -1.76 0.20", "O -1.20 -1.58 0.66", "Zr 3.18 -1.24 -0.35", "Zr 3.25 2.24 -0.34", "O 5.12 2.15 0.66", "Zr 0.62 3.96 0.19"]}}, "orbital_levels_from_the_vacuum_eV": {"about": "A thin slab's edges differ from a thick crystal's, and may be those of either face. An empty level within 1.2 eV of the vacuum is left out.", "r²SCAN+rVV10": {"clean_slab_over_the_whole_zone": {"highest_filled": -6.85, "lowest_empty": -2.74}, "free_adsorbate": {"highest_filled": -7.06}, "with_the_adsorbate_on_the_mesh": {"highest_filled": -6.52, "lowest_empty": -2.37, "shares_of_those_on_the_adsorbate": [0.0, 0.0]}}, "HSE06": {"clean_slab_over_the_whole_zone": {"highest_filled": -7.54, "lowest_empty": -2.34}, "free_adsorbate": {"highest_filled": -7.54}, "with_the_adsorbate_on_the_mesh": {"highest_filled": -7.21, "lowest_empty": -1.97, "shares_of_those_on_the_adsorbate": [0.0, 0.01]}}}, "runs_below": "They are those on the slab with its adsorbate, and any that ran out of memory. The references' had like inputs, and are left out with their warnings. The first steps were stopped after six on purpose, which the DFT code can call a failure.", "run_times": ["search for poses with the learned potential PET-MAD-S 1.6.0 and D3 (112 atoms): 1,350 s on 16 vCPUs (AMD EPYC).", "r²SCAN+rVV10 first steps from several poses in the DFT code, 3 runs (112 atoms): 194 to 400 s each on 8 vCPUs (AMD EPYC).", "r²SCAN+rVV10 relaxation, 4 runs (112 atoms): 57 to 560 s each on 8 vCPUs (AMD EPYC, Intel Xeon).", "r²SCAN+rVV10 forces at displaced structures, for vibrations, in the DFT code (112 atoms): 1,408 s on 8 vCPUs (AMD EPYC).", "r²SCAN+rVV10 single point, 2 runs (112 atoms): 135 to 189 s each on 8 vCPUs (AMD EPYC).", "rev-vdW-DF2 and RPBE single points (112 atoms): 52 s on 8 vCPUs (AMD EPYC).", "HSE06 single point (112 atoms): 15 s on one H200.", "ωB97M-V single point (112 atoms): 26 s on one H200."]}